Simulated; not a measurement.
{"formula": "Mg3Ni4P4", "space_group": "Immm", "property": "relaxed structure and formation energy", "method": {"name": "r²SCAN", "program": "dft", "known_error": "On compounds other than oxides and halides in our tests, it missed measured formation enthalpies by 0.06 eV per atom and volumes by 1.6% on average. Its competing phases and elements may have used any of our builds. Put on one zero, their energies agreed within 0.13 meV per atom in nine of ten, but about one magnetic run in fifty ended in another state."}, "notes": ["A learned potential took the relaxation's first steps, and DFT finished it. No distortion of lower symmetry was looked for, except any that an order of spins or orbitals brings, so the crystal may be unstable against one.", "The hull is built from a list of measured and predicted phases of these elements, in the same method. Most of those were relaxed by a learned potential and then loosely by DFT, which in a few left the potential's cell as it was.", "In our tests the cohesive energies of 22 transition metals missed by 0.4 eV per atom on average, and a compound carries its elements' errors in proportion.", "The states at the Fermi level are averaged over about 0.1 eV.", "A label such as Mg1 counts that element's sites, in the structure's order.", "The formation energy is relative to hcp Mg, ferromagnetic fcc Ni and black P (measured enthalpies usually start from red P or else from white P, which lies higher).", "Our list of phases has no other structure of this formula, so none was compared."], "structure": {"cell": {"a": 3.756, "b": 6.306, "c": 12.215}, "sites": [["Mg", "2a", 0, 0, 0], ["Mg", "4j", 0.5, 0, 0.3759], ["Ni", "8l", 0, 0.301, 0.3252], ["P", "4h", 0, 0.1908, 0.5], ["P", "4i", 0, 0, 0.2227]], "relaxed_in": "r²SCAN", "before_relaxation": {"source": "a calculated one from the Alexandria database", "space_group": "Immm", "cell": {"a": 3.777, "b": 6.361, "c": 12.319}, "sites": [["Mg", "2a", 0, 0, 0], ["Mg", "4j", 0.5, 0, 0.3759], ["Ni", "8l", 0, 0.3005, 0.3254], ["P", "4h", 0, 0.1905, 0.5], ["P", "4i", 0, 0, 0.2221]]}}, "values": {"formation_energy_eV_per_atom": -0.614, "energy_above_hull_meV_per_atom": 48, "cohesive_energy_eV_per_atom": 4.0, "band_gap_eV": 0.0, "states_at_fermi_level_per_eV_per_atom": 0.4, "unenhanced_sommerfeld_coefficient_mJ_per_K2_per_mol_of_atoms": 0.93, "density_g_per_cm3": 4.95, "volume_Å3_per_atom": 13.15, "magnetic_order": "none", "dimensions_of_bonding": 3, "is_polar": false, "nearest_neighbours_Å": {"Ni–P": 2.25, "Mg–P": 2.65}, "neighbours": {"Mg1": "6 P (4 at 2.71 and 2 at 2.72 Å) [MgP₆ octahedron]", "Mg2": "6 P (2 at 2.65 and 4 at 2.70 Å) and 6 Ni (4 at 2.74 and 2 at 2.76 Å) [2 more P at 3.37 Å]", "Ni": "4 P (1 at 2.25, 1 at 2.27 and 2 at 2.33 Å), 3 Ni (1 at 2.51 and 2 at 2.70 Å) and 3 Mg (2 at 2.74 and 1 at 2.76 Å) [NiP₄ tetrahedron, angles 105 to 114°]", "P1": "2 Ni at 2.25 Å, 1 P at 2.41 Å and 6 Mg (4 at 2.70 and 2 at 2.71 Å)", "P2": "6 Ni (2 at 2.27 and 4 at 2.33 Å) and 3 Mg (2 at 2.65 and 1 at 2.72 Å)"}, "shortest_distances_of_other_pairs_Å": {"Mg–Mg": 3.03}, "lowest_mixture_of_other_formulas": [{"formula": "Mg2Ni12P7", "space_group": "P-6", "share_of_atoms": 0.582, "formation_energy_eV_per_atom": -0.577, "structure_is_by_analogy": true}, {"formula": "Mg3P2", "space_group": "Ia-3", "share_of_atoms": 0.362, "formation_energy_eV_per_atom": -0.824, "structure_is_from": "the Materials Project"}, {"formula": "Ni5P4", "space_group": "P6_3mc", "share_of_atoms": 0.056, "formation_energy_eV_per_atom": -0.504, "structure_is_from": "the Materials Project"}], "energy_above_that_mixture_meV_per_atom": 48}, "notes_on_the_results": {"notes": ["Through its 6 P, Mg1 shares edges with 6 Mg and 8 Ni, and corners with 12 Mg (Mg–P–Mg 135 to 144°) and 4 Ni. Through its 6 P, Mg2 shares faces with 3 Mg, edges with 4 Mg and 6 Ni, and corners with 6 Mg (Mg–P–Mg 135 to 144°) and 8 Ni. Through its 4 P, Ni shares edges with 5 Mg and 3 Ni, and corners with 5 Mg and 10 Ni (Ni–P–Ni 107 to 151°).", "The relaxed crystal is itself among the listed phases, one from Alexandria.", "No lower state came from starting with parallel or opposed spins."]}, "run_times": {"relaxation_and_ground_state": ["The learned potential PET-OMat, first guess at the structure, which DFT may not use (11 atoms): 9 s on 4 vCPUs (AMD EPYC).", "r²SCAN single point, 9 runs (11 atoms): from 5 s (240 k-points, light settings) to 22 s (240 k-points, spin-polarised, light settings) on 4 vCPUs (AMD EPYC), summing to 2.3 min.", "r²SCAN single point, 3 runs (spin-polarised, light settings): from 8 s (11 atoms, 240 k-points) to 15 s (22 atoms, 150 k-points) on 16 vCPUs (AMD EPYC), summing to 35 s.", "r²SCAN relaxation, 2 runs (11 atoms): 11 s (240 k-points, 6 steps) and 12 s (648 k-points, 4 steps) on 16 vCPUs (AMD EPYC).", "r²SCAN single point with band energies (11 atoms, 432 k-points, bands at 249 k-points): 12 s on 16 vCPUs (AMD EPYC).", "Together these used 28 vCPU-minutes."]}}